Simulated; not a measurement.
{"formula": "C14H14MnN10", "space_group": "P-1", "property": "refractive index and optical absorption", "method": {"name": "r²SCAN+rVV10 by independent particles, moved to HSE06's gap, without excitons, local fields, phonons or spin–orbit coupling", "program": "dft", "known_error": "We have no test on magnets, and in our tests on 54 other crystals with direct gaps over 1.2 eV, it missed the refractive index measured below the gap by 3% on average."}, "notes": ["In a magnet one shift for all transitions is crude, and those within an ion's own shell, which colour many such crystals, are missing. Local fields would lower the index and the absorption most for light polarised perpendicular to its layers. In our tests on four layered semiconductors, that index less the one within the layers was 0.2 to 0.6 too high, so a large birefringence may be half the real one, and a small one many times too small or of the wrong sign.", "The onsets share the error of HSE06's gap. We have no test on such magnets, and in our tests on 44 magnetic insulators of 3d metals HSE06 missed the measured gap by 0.7 eV on average.", "The remaining notes are on the crystal's structure and ground state.", "r²SCAN makes azides too stable beside N₂. So an azide can seem stable though the real one would release energy by giving off N₂.", "Without a U, the gap in r²SCAN+rVV10 of a compound with moments on an open d shell can be several times too narrow.", "r²SCAN+rVV10 can choose the wrong magnetic order, or give one to a crystal that really has none."], "caution": "Some of these results are doubtful; see the notes after them.", "structure": {"cell": {"a": 8.403, "b": 8.377, "c": 11.642, "alpha": 105.87, "beta": 103.66, "gamma": 94.04}, "sites": [["Mn", "2i", 0.1983, 0.018, 0.4879], ["C", "2i", 0.0126, 0.2161, 0.1613], ["C", "2i", 0.0385, 0.1253, 0.2471], ["C", "2i", 0.1223, 0.3628, 0.188], ["C", "2i", 0.1242, 0.8404, 0.9528], ["C", "2i", 0.144, 0.734, 0.0377], ["C", "2i", 0.2006, 0.6837, 0.5611], ["C", "2i", 0.2328, 0.5673, 0.6246], ["C", "2i", 0.2532, 0.4081, 0.2937], ["C", "2i", 0.2704, 0.3082, 0.3716], ["C", "2i", 0.3487, 0.6158, 0.739], ["C", "2i", 0.3834, 0.8911, 0.7181], ["C", "2i", 0.4227, 0.2718, 0.0117], ["C", "2i", 0.438, 0.165, 0.0965], ["C", "2i", 0.4301, 0.7802, 0.7867], ["N", "2i", 0.0432, 0.1376, 0.6027], ["N", "2i", 0.0822, 0.2433, 0.7016], ["N", "2i", 0.119, 0.3455, 0.7962], ["N", "2i", 0.1629, 0.1704, 0.3504], ["N", "2i", 0.2169, 0.9802, 0.9707], ["N", "2i", 0.2725, 0.8447, 0.608], ["N", "2i", 0.3103, 0.8522, 0.3607], ["N", "2i", 0.3422, 0.0276, 0.0787], ["N", "2i", 0.4124, 0.1956, 0.6047], ["N", "2i", 0.449, 0.8304, 0.3796], ["H", "2i", 0.0458, 0.9872, 0.769], ["H", "2i", 0.0317, 0.7213, 0.0687], ["H", "2i", 0.106, 0.4407, 0.127], ["H", "2i", 0.115, 0.6501, 0.4698], ["H", "2i", 0.1602, 0.6075, 0.9878], ["H", "2i", 0.1709, 0.4394, 0.5841], ["H", "2i", 0.2475, 0.7889, 0.1188], ["H", "2i", 0.3418, 0.5196, 0.316], ["H", "2i", 0.3299, 0.2108, 0.9252], ["H", "2i", 0.3716, 0.3381, 0.4549], ["H", "2i", 0.3858, 0.392, 0.0545], ["H", "2i", 0.376, 0.5247, 0.7886], ["H", "2i", 0.4383, 1.0216, 0.7547], ["H", "2i", 0.4579, 0.7002, 0.0058]], "relaxed_in": "r²SCAN+rVV10", "starting_structure": "a measured one from the Crystallography Open Database"}, "values": {"refractive_index_at_long_wavelengths": 1.91, "electronic_permittivity": 3.64, "refractive_index_at_589_nm": 2.01, "refractive_index_at_589_nm_by_polarisation": {"at 40° from c": 1.76, "at 23° from b": 1.84, "at 54° from a": 2.36}, "birefringence_at_long_wavelengths": 0.492, "birefringence_at_589_nm": 0.607, "abbe_number": null, "onset_of_direct_absorption_at_1_per_μm_eV": 2.34, "onset_above_band_gap_eV": 0.01, "onset_of_direct_absorption_at_10_per_μm_eV": 3.72, "direct_absorption_at_589_nm_per_μm": 0, "efficiency_of_an_ideal_solar_cell_0.5_μm_thick_by_direct_absorption_percent": 6.8}, "ground_state": {"method": "r²SCAN+rVV10", "program": "dft", "energy_above_hull_meV_per_atom": 278, "magnetic_order": "antiferromagnetic"}, "notes_on_the_results": {"notes": ["Every transition is moved up by 1.14 eV, which makes the least direct gap 2.34 eV, as in HSE06. That is also its band gap, to within 0.02 eV.", "The transition across r²SCAN+rVV10's least direct gap is weak: its Kane energy 2|p|²/m is 0.02 eV, as a mean over polarisations. That is summed over the 2 transitions within about 0.03 eV of the lowest. The first transition at that point whose mean Kane energy is 1 eV or more lies 1.48 eV higher.", "Some polarisation reaches 1 per μm at 2.34 eV, but from 2.89 to 3.36 eV none does, and only at 3.46 eV do they all. The first polarisation lies at 47° from b and the last at 41° from b, 80° apart. In between, the strongest absorption falls back to 0.00 per μm, at 3.10 eV.", "Up to 9 eV, the mean ε₂, smoothed by 0.1 eV, has peaks of 7.5 at 4.1 eV, 2.2 at 5.0 eV and 4.2 at 6.6 eV.", "The mean index rises by 0.0641 from 656 to 486 nm, for an Abbe number of 15.7, which doesn't count, since the crystal absorbs at or near those wavelengths.", "Sunlight (AM1.5G) offers 8.5 mA/cm² above the band gap of 2.33 eV, of which a film 500 nm thick on a mirror, with no reflection at its front, absorbs 3.7. With only the radiative loss of a perfect absorber with that gap, a film's efficiency would be 6.8%.", "A weaker band lies below the main absorption, and the onset at 1 per μm may be either's.", "The remaining notes are on the crystal's structure and ground state.", "Its volume ends 6% smaller than in the measured structure from which it began. The calculation leaves out thermal and zero-point expansion."]}, "run_times": {"this_property": ["HSE06 single point with band energies (156 atoms, 4 k-points, bands at 2 k-points, spin-polarised): 2.2 min on 32 vCPUs (AMD EPYC).", "r²SCAN+rVV10 single point with independent-particle optics (156 atoms, 36 k-points, 659 bands, k·p interpolation between the k-points, spin-polarised): 9.9 min on 16 vCPUs (AMD EPYC).", "r²SCAN+rVV10 single point with independent-particle optics (156 atoms, 36 k-points, 1 k-point for the optics, 204 empty bands, spin-polarised): 18 min on 16 vCPUs (Intel Xeon).", "Together these used 8.6 vCPU-hours."]}}